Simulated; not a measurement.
{"formula": "SrPdAgAs2", "space_group": "P4/nmm", "property": "relaxed structure and formation energy", "method": {"name": "r²SCAN", "program": "dft", "known_error": "On compounds other than oxides and halides in our tests, it missed measured formation enthalpies by 0.06 eV per atom and volumes by 1.6% on average. Its competing phases and elements may have used any of our builds. Put on one zero, their energies agreed within 0.13 meV per atom in nine of ten, but about one magnetic run in fifty ended in another state."}, "notes": ["A learned potential took the relaxation's first steps, and DFT finished it. No distortion of lower symmetry was looked for, except any that an order of spins or orbitals brings, so the crystal may be unstable against one.", "The hull is built from a list of measured and predicted phases of these elements, in the same method. Most of those were relaxed by a learned potential and then loosely by DFT, which in a few left the potential's cell as it was.", "In our tests the cohesive energies of 22 transition metals missed by 0.4 eV per atom on average, and a compound carries its elements' errors in proportion.", "The states at the Fermi level are averaged over about 0.1 eV.", "A label such as As1 counts that element's sites, in the structure's order.", "The formation energy is relative to fcc Sr (ferromagnetic in r²SCAN, unlike the real metal; the moments lower that metal by about 8 meV per Sr atom), fcc Pd (ferromagnetic in r²SCAN, unlike the real metal; the moments lower that metal by about 10 meV per Pd atom), fcc Ag and black As (not its usual form).", "Our list of phases has no other structure of this formula, so none was compared."], "structure": {"origin_choice": 2, "cell": {"a": 4.479, "c": 10.491}, "sites": [["Sr", "2c", 0.25, 0.25, 0.2583], ["Pd", "2c", 0.25, 0.25, 0.6123], ["Ag", "2a", 0.75, 0.25, 0], ["As", "2b", 0.75, 0.25, 0.5], ["As", "2c", 0.25, 0.25, 0.851]], "relaxed_in": "r²SCAN", "before_relaxation": {"source": "a calculated one from the Open Quantum Materials Database", "space_group": "P4/nmm", "origin_choice": 2, "cell": {"a": 4.49, "c": 10.547}, "sites": [["Sr", "2c", 0.25, 0.25, 0.2571], ["Pd", "2c", 0.25, 0.25, 0.615], ["Ag", "2a", 0.75, 0.25, 0], ["As", "2b", 0.75, 0.25, 0.5], ["As", "2c", 0.25, 0.25, 0.8518]]}}, "values": {"formation_energy_eV_per_atom": -0.718, "energy_above_hull_meV_per_atom": 5, "cohesive_energy_eV_per_atom": 3.62, "band_gap_eV": 0.0, "states_at_fermi_level_per_eV_per_atom": 0.28, "unenhanced_sommerfeld_coefficient_mJ_per_K2_per_mol_of_atoms": 0.66, "density_g_per_cm3": 7.13, "volume_Å3_per_atom": 21.05, "magnetic_order": "none", "dimensions_of_bonding": 3, "is_polar": false, "nearest_neighbours_Å": {"Pd–As": 2.5, "Ag–As": 2.73, "Sr–As": 3.37}, "neighbours": {"Sr": "8 As (4 at 3.37 and 4 at 3.38 Å), 4 Pd at 3.45 Å and 4 Ag at 3.52 Å", "Pd": "5 As (1 at 2.50 and 4 at 2.53 Å) [distorted PdAs₅ square pyramid]", "Ag": "4 As at 2.73 Å, 4 Ag at 3.17 Å and 4 Sr at 3.52 Å [AgAs₄ tetrahedron]", "As1": "4 Pd at 2.53 Å and 4 Sr at 3.38 Å", "As2": "1 Pd at 2.50 Å, 4 Ag at 2.73 Å and 4 Sr at 3.37 Å"}, "shortest_distances_of_other_pairs_Å": {"Pd–Pd": 3.95}, "lowest_mixture_of_other_formulas": [{"formula": "SrPd4As6", "space_group": "C2/c", "share_of_atoms": 0.4, "formation_energy_eV_per_atom": -0.581, "structure_is_by_analogy": true}, {"formula": "SrAgAs", "space_group": "P6_3/mmc", "share_of_atoms": 0.382, "formation_energy_eV_per_atom": -0.923, "structure_is_from": "the Materials Project"}, {"formula": "Sr2Pd3As3", "space_group": "Immm", "share_of_atoms": 0.145, "formation_energy_eV_per_atom": -0.951, "structure_is_by_analogy": true}, {"formula": "Ag", "share_of_atoms": 0.073}], "energy_above_that_mixture_meV_per_atom": 5}, "notes_on_the_results": {"notes": ["Through its 8 As, Sr shares faces with 4 Sr and 5 Pd, edges with 4 Sr and 4 Ag, and corners with 4 Sr, 4 Pd and 8 Ag. Through its 5 As, Pd shares faces with 5 Sr, edges with 4 Pd, and corners with 4 Sr, 4 Pd (Pd–As–Pd 124°) and 4 Ag. Through its 4 As, Ag shares edges with 4 Sr and 4 Ag, and corners with 8 Sr, 4 Pd and 4 Ag (Ag–As–Ag 110°).", "No lower state came from starting with parallel or opposed spins."]}, "run_times": {"relaxation_and_ground_state": ["The learned potential PET-MAD, first guess at the structure, which DFT may not use (10 atoms): 12 s on 4 vCPUs (AMD EPYC).", "r²SCAN single point, 9 runs: from 9 s (10 atoms, 144 k-points, light settings) to 36 s (20 atoms, 72 k-points, spin-polarised, light settings) on 4 vCPUs (AMD EPYC), summing to 2.7 min.", "r²SCAN single point, 2 runs (20 atoms, 72 k-points, spin-polarised, light settings): 17 to 19 s each on 16 vCPUs (AMD EPYC).", "r²SCAN relaxation (10 atoms, 196 k-points, 5 steps): 10 s on 16 vCPUs (AMD EPYC).", "r²SCAN single point with band energies (10 atoms, 216 k-points, bands at 121 k-points): 11 s on 16 vCPUs (AMD EPYC).", "Together these used 27 vCPU-minutes."]}}